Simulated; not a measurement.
{"formula": "Li2ScPuO6", "space_group": "R3", "property": "electric field gradients and quadrupole couplings", "method": {"name": "r²SCAN+U (U = 1 eV on Pu)", "program": "dft", "known_error": "In our tests on 74 crystals, none a known magnet or with a U, 83 quadrupole couplings lay typically 10% from the measured ones, but small ones can be far off, and in four salts with nearly degenerate d orbitals Fe's Mössbauer splittings were mostly 1.6 to 3 times too large."}, "notes": ["The gradients are for atoms at rest. Vzz is the tensor's principal value of largest size. A coupling is the size of eQVzz/h, for the isotope's tabulated quadrupole moment Q (Stone, IAEA, INDC(NDS)-0833, 2021). A site's number counts its element's sites in the structure's order.", "Spin–orbit coupling is left out, which can move the gradients at and beside Pu. In our tests it moved some heavy elements' by next to nothing, and Bi's in Bi₂Se₃ by over half.", "The gradients are those of the magnetic state, whose order, uneven filling of the orbitals or slight distortion can give a site a gradient or an asymmetry that the structure's symmetry forbids. Where it makes a site's atoms differ, the largest is given. An NQR line leaves out the hyperfine field of that order, which would split it.", "The remaining notes are on the crystal's structure and ground state.", "With spin–orbit coupling a gap in r²SCAN+U is usually too narrow, so it needn't be nearer the real one than the gap without.", "r²SCAN+U can choose the wrong magnetic order, or give one to a crystal that really has none."], "caution": "The crystal's structure or ground state is in some doubt; see the notes after the results.", "structure": {"cell": {"a": 5.24, "c": 14.163}, "sites": [["Li", "3a", 0, 0, 0], ["Li", "3a", 0, 0, 0.4874], ["Sc", "3a", 0, 0, 0.21], ["Pu", "3a", 0, 0, 0.7059], ["O", "9b", 0.0333, 0.3362, 0.7823], ["O", "9b", 0.0379, 0.6828, 0.2873]], "relaxed_in": "r²SCAN+U (U = 1 eV on Pu)", "starting_structure": "a calculated one from the Alexandria database"}, "values": {"sites": {"Li1": {"Vzz_1e21_V_per_m2": 0.099, "asymmetry": 0.0, "isotope": "7Li", "quadrupole_coupling_size_MHz": 0.096, "highest_NQR_line_MHz": 0.048}, "Li2": {"Vzz_1e21_V_per_m2": 0.151, "asymmetry": 0.0, "isotope": "7Li", "quadrupole_coupling_size_MHz": 0.146, "highest_NQR_line_MHz": 0.073}, "Sc": {"Vzz_1e21_V_per_m2": -0.193, "asymmetry": 0.0, "Vzz_axis": "along c", "isotope": "45Sc", "quadrupole_coupling_size_MHz": 1.03, "highest_NQR_line_MHz": 0.22}, "Pu": {"Vzz_1e21_V_per_m2": null}, "O1": {"Vzz_1e21_V_per_m2": 5.38, "asymmetry": 0.14, "isotope": "17O", "quadrupole_coupling_size_MHz": 3.33, "highest_NQR_line_MHz": 0.996}, "O2": {"Vzz_1e21_V_per_m2": 5.34, "asymmetry": 0.05, "isotope": "17O", "quadrupole_coupling_size_MHz": 3.3, "highest_NQR_line_MHz": 0.991}}}, "ground_state": {"method": "r²SCAN+U", "program": "dft", "energy_above_hull_meV_per_atom": 68, "magnetic_order": "antiferromagnetic", "kind_of_order_is_decided_in_this_method": false}, "notes_on_the_results": {"notes": ["In 10²¹ V/m², Vzz comes out as −2.08 (asymmetry 0.00) at Pu. That isn't given as a value, since the f shell may be partly filled, and this calculation can't be relied on for which of its orbitals are filled.", "The remaining notes are on the crystal's structure and ground state.", "The ground state's moments on plutonium are the spins alone, without the orbital moments that spin–orbit coupling brings. The real moments on plutonium, and their order, may be quite different, or they may vanish.", "The magnetic order is undecided, since the lowest states are too close to rank with confidence.", "The gap depends on the order: in r²SCAN+U and on the same k-points, another state, with a net moment of 1.0 μB per formula unit, has a gap that is 0.07 eV narrower.", "The electrons with a U may settle in several states, and this is the lowest that a search found in this cell."]}, "run_times": {"this_property": ["r²SCAN+U single point with electric field gradients (20 atoms, 196 k-points, spin-polarised): 68 s on 16 vCPUs (Intel Xeon)."]}}